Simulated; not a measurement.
{"formula": "Ca2LaRh", "space_group": "Pnma", "property": "Bader charges", "method": {"name": "r²SCAN, with Bader's analysis of the density", "program": "our DFT code", "known_error": "In our tests on over 100 crystals, our DFT code's and VASP's mean charges of an element differed by 0.01 e in the median, and by about 0.3 e at most, in perchlorates, where our DFT code's match a calculation with all the electrons."}, "notes": ["A Bader charge is not an oxidation state: in a salt it's usually smaller, and in an alloy it also counts how the atoms share the space.", "Our own script averages the atoms' charges, and gives any maximum of the density on a bond between two like atoms of a non-metal or metalloid to those atoms.", "Electrons between the atoms, as in an electride, count as an atom's unless the density has a maximum there."], "caution": "The crystal's structure or ground state is in some doubt; see the notes after the results.", "structure": {"cell": {"a": 7.493, "b": 10.015, "c": 6.693}, "sites": [["Ca", "8d", 0.1685, 0.0711, 0.1718], ["La", "4c", 0.059, 0.25, 0.6535], ["Rh", "4c", 0.3671, 0.25, 0.494]], "relaxed_in": "r²SCAN", "starting_structure": "a calculated one from the Alexandria database"}, "values": {"mean_charges_e": {"Ca": 1.16, "La": 0.26, "Rh": -2.58}, "mean_basin_volumes_Å3": {"Ca": 18.9, "La": 41.7, "Rh": 46.2}}, "ground_state": {"method": "r²SCAN", "program": "our DFT code", "energy_above_hull_meV_per_atom": 7, "magnetic_order": "none"}, "notes_on_the_results": {"notes": ["The remaining notes are on the crystal's structure and ground state.", "The crystal lies 7 meV per atom above another structure of this formula, one from Alexandria in space group Cmcm."]}, "run_times": {"this_property": ["Our DFT code, r²SCAN single point with Bader charges (16 atoms, 180 k-points): 22 s on 16 vCPUs (AMD EPYC)."]}}